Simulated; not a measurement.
{"formula": "BaSrAg2S2F2", "space_group": "P4mm", "property": "orbital make-up of the electronic states", "method": {"name": "r²SCAN, with Löwdin's projections of the states", "program": "our DFT code", "known_error": "In our tests on 61 crystals, our DFT code and VASP agreed within 0.05 eV on a centre and 1 point on a share nine times in ten, but another choice of orbitals often changes a share by 10 to 60% of itself, and typically moves a centre by 0.1 eV, or by 0.3 for an early metal's d and 0.7 for a metal's p."}, "notes": ["Our DFT code projects the states on free atoms' orbitals, made orthogonal by Löwdin's method, and our own script averages over energy, so counts and shares are approximate.", "A shell's centre is the mean energy of the middle 80% of its filled states, over all its element's atoms, and its marks are the means around their 10% and 90% points. Its count includes its share of the bonds, so a formally empty shell has one too.", "What a shell has below the lowest energy that is counted, as in the 2s bands of N, O and F, is left out, so its count can be short.", "Energies are from the valence-band top, and states are counted down to −12 eV, or −17 for Ba 5p. A shell may have gaps between its marks, so its centre is a mean and needn't be a level. Weight in a distant band can pull a mark far out, and the centre too.", "The shares of the highest filled and the lowest empty state are means over any states that are degenerate with them. Those within 0.3 eV can differ, since a flatter band nearby can outweigh that state.", "The empty d shells of Ba and Sr are projected on for the shares, and not for the counts.", "The d shells of Ba and Sr are wide enough to take in part of the neighbours' states, so their weight in the filled states can be too high.", "These states are calculated without spin–orbit coupling, which would split Ba 5p.", "The remaining notes are on the crystal's structure and ground state.", "r²SCAN puts Cu's and Ag's filled d levels too high, so such a compound's gap is typically 0.6 to 1.1 eV too narrow, and can close."], "caution": "Some of these results are doubtful; see the notes after them.", "values": {"filled_shells": {"Ag 4d": {"electrons_per_atom": 9.9, "centre_eV": -3.43, "lower_mark_eV": -4.5, "upper_mark_eV": -1.5}, "Ba 5p": {"electrons_per_atom": 6.0, "centre_eV": -12.1, "lower_mark_eV": -12.8, "upper_mark_eV": -10.7}, "S 3p": {"electrons_per_atom": 5.2, "centre_eV": -2.2, "lower_mark_eV": -4.5, "upper_mark_eV": -0.5}, "F 2p": {"electrons_per_atom": 5.7, "centre_eV": -4.82, "lower_mark_eV": -5.3, "upper_mark_eV": -4.3}}, "shares_within_0.3_eV_of_the_valence_band_top_percent": {"S 3p": 70, "Ag 4d": 23, "Ba 5d": 2, "Sr 4d": 2, "F 2p": 1, "the rest": 2}, "shares_within_0.3_eV_of_the_conduction_band_bottom_percent": {"S 3p": 25, "Sr 4d": 2, "Ba 5d": 1, "F 2p": 1, "the rest": 72}, "shares_of_the_highest_filled_state_percent": {"S 3p": 73, "Ag 4d": 22, "Sr 4d": 1, "Ba 5d": 1, "F 2p": 1, "the rest": 1}, "shares_of_the_lowest_empty_state_percent": {"S 3p": 21, "Sr 4d": 1, "the rest": 77}}, "structure": {"cell": {"a": 4.155, "c": 9.253}, "sites": [["Ag", "2c", 0.5, 0, 0], ["Ba", "1a", 0, 0, 0.3447], ["Sr", "1b", 0.5, 0.5, 0.666], ["S", "1a", 0, 0, 0.8176], ["S", "1b", 0.5, 0.5, 0.1862], ["F", "2c", 0.5, 0, 0.5192]], "relaxed_in": "r²SCAN", "starting_structure": "a calculated one from the Open Quantum Materials Database"}, "ground_state": {"method": "r²SCAN", "program": "our DFT code", "energy_above_hull_meV_per_atom": 6, "magnetic_order": "none"}, "notes_on_the_results": {"notes": ["The highest energy at which Ba 5p holds most of the states is −11.49 eV, with no empty range between that and the next filled states.", "The rest of the states lies in shells that aren't named, such as most elements' outer s, or in no orbital, as between the atoms. At the conduction-band bottom it is so large that the named shells are a poor description. Most metals' empty p shells aren't projected on, so their neighbours' counts and shares take in part of that weight."]}, "run_times": {"this_property": ["Our DFT code, r²SCAN single point with density of states, 2 runs (8 atoms, 108 k-points, 1,014-point k-mesh for the density of states): 13 to 15 s each on 16 vCPUs (AMD EPYC).", "Of these, the runs added for the analysis of the shells (methods run: r²SCAN) used 4.0 vCPU-minutes.", "Of these, the runs added for the analysis of the band edges (methods run: r²SCAN) used 3.5 vCPU-minutes.", "A calculation may also rest on runs that weren't added for it."]}}